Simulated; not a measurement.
{"formula": "Ti4AuZn5", "space_group": "C2/m", "property": "Mössbauer parameters", "of": {"nucleus": "197Au"}, "method": {"name": "r²SCAN", "program": "dft", "known_error": "Those of linear gold(I) were 11 to 38% too small, and those of square-planar gold(III) up to 1.9 mm/s off, most of all where the measured one is near zero. These runs use the DFT code's usual PAW data, as the ground state did."}, "notes": ["The hyperfine field rests on the calculated magnetic order, leaves out its orbital and dipolar parts, which can be as large, and isn't given as a value. It has hardly been tested at this nucleus, and may be several times off.", "Spin–orbit coupling is left out, which can move the gradients at and beside Au. In our tests it moved some heavy elements' by next to nothing, and Bi's in Bi₂Se₃ by over half.", "The gradients are those of the magnetic state, whose order, uneven filling of the orbitals or slight distortion can give a site a gradient or an asymmetry that the structure's symmetry forbids.", "Where the asymmetry is near 1, the signs and Vzz's axis say little.", "The line was fitted to shifts from −1.47 to +2.45 mm/s, so one outside that range may be further off.", "The remaining notes are on the crystal's structure and ground state.", "r²SCAN can give a metal moments that are too large, or that the real one lacks, and can choose the wrong order."], "caution": "The crystal's structure or ground state is in some doubt; see the notes after the results.", "structure": {"cell": {"a": 16.317, "b": 3.936, "c": 5.604, "beta": 120.75}, "sites": [["Ti", "4i", 0.2039, 0, 0.2984], ["Ti", "4i", 0.3964, 0, 0.0985], ["Au", "2a", 0, 0, 0], ["Zn", "2c", 0, 0, 0.5], ["Zn", "4i", 0.1986, 0, 0.7972], ["Zn", "4i", 0.401, 0, 0.6042]], "relaxed_in": "r²SCAN", "starting_structure": "a calculated one from the Alexandria database"}, "values": {"sites": {"Au": {"isomer_shift_mm_per_s": null, "quadrupole_splitting_mm_per_s": -2.39, "Vzz_1e21_V_per_m2": -19.8, "asymmetry": 0.93, "Vzz_axis": "at 73° to its shortest bond (to Zn)", "contact_hyperfine_field_T": null}}}, "ground_state": {"method": "r²SCAN", "program": "dft", "energy_above_hull_meV_per_atom": 83, "magnetic_order": "antiferromagnetic", "kind_of_order_is_decided_in_this_method": false}, "notes_on_the_results": {"notes": ["The parameters are for atoms at rest. Velocities are for the γ ray of 77.3 keV. The splitting has the sign of eQVzz, for the ground level's tabulated quadrupole moment Q of +547 mb (Stone, IAEA, INDC(NDS)-0833, 2021).", "At Au the isomer shift comes out as +4.61 mm/s.", "At Au the calculation gives a contact hyperfine field of zero.", "By Löwdin's projections in the DFT code, Au's d orbitals hold 9.62 electrons, and dxy + dx²−y² − (dxz + dyz)/2 − dz² is +0.05, with z along the axis of Vzz. These counts move charge from anions to cations, so they compare only between sites with like neighbours, and to about 0.03 electron. A positive imbalance makes Vzz more positive, but uneven p orbitals, which aren't counted, often outweigh it.", "The isomer shift is against a source in Pt, from the density at the nucleus by a straight line that is fitted to the measured shifts of 12 sites. It misses those by nearly a fifth of their range, so the shift isn't given as a value.", "The remaining notes are on the crystal's structure and ground state.", "The crystal's relaxation moved far from the starting structure.", "The magnetic order is undecided, since the lowest states are too close to rank with confidence."]}, "run_times": {"this_property": ["r²SCAN single point with electric field gradients (20 atoms, 600 k-points, spin-polarised): 5.3 min on 16 vCPUs (Intel Xeon).", "r²SCAN single point with electric field gradients on a coarser k-mesh as a check (20 atoms, 300 k-points, spin-polarised): 4.5 min on 16 vCPUs (Intel Xeon).", "r²SCAN single point (20 atoms, 324 k-points, spin-polarised): 4.4 min on 16 vCPUs (Intel Xeon).", "Together these used 3.8 vCPU-hours."]}}